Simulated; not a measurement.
{"formula": "SrYAuSe3", "space_group": "C2/m", "property": "refractive index and optical absorption", "method": {"name": "r²SCAN+rVV10 by independent particles, moved to HSE06's gap, without excitons, local fields, phonons or spin–orbit coupling", "program": "dft"}, "caution": "Some of these results are doubtful; see the notes after them.", "values": {"refractive_index_at_589_nm": null, "onset_of_direct_absorption_at_1_per_μm_eV": null}, "structure": {"cell": {"a": 18.302, "b": 4.072, "c": 8.402, "beta": 101.43}, "sites": [["Sr", "4i", 0.1272, 0, 0.5777], ["Y", "4i", 0.1639, 0, 0.0924], ["Au", "4i", 0.4541, 0, 0.7843], ["Se", "2a", 0, 0, 0], ["Se", "2d", 0, 0.5, 0.5], ["Se", "4i", 0.3133, 0, 0.66], ["Se", "4i", 0.3256, 0, 0.1387]], "relaxed_in": "r²SCAN+rVV10", "starting_structure": "a calculated one from the Open Quantum Materials Database"}, "ground_state": {"method": "r²SCAN+rVV10", "program": "dft", "energy_above_hull_meV_per_atom": 85, "magnetic_order": "none"}, "notes_on_the_results": {"notes": ["The unshifted direct gap is under 0.15 eV. The dipoles grow as one over that gap, and a shift doesn't shrink them, so the absorption near the edge can be far too high. So none of the figures in these notes is given as a value.", "Optical spectrum by independent particles, in the DFT code with r²SCAN+rVV10, without excitons, local fields, phonons or spin–orbit coupling. Every transition is moved up by 0.48 eV, which makes the least direct gap 0.58 eV, as in HSE06. That is also its band gap.", "The transition across r²SCAN+rVV10's least direct gap, at Γ, is allowed: its Kane energy 2|p|²/m is 1.99 eV, as a mean over polarisations.", "Averaged over polarisations, absorption reaches 1 per μm (10⁴ cm⁻¹) at 0.58 eV, which is at the band gap of 0.58 eV, and 10 per μm at 1.98 eV. At 589 nm (2.10 eV) it is 11 per μm.", "Some polarisation reaches 1 per μm at 0.58 eV, and at 1.39 eV all of them do, a spread of 0.81 eV. The first polarisation lies along b and the last at 45° from a, 90° apart.", "Up to 8 eV, the mean ε₂, smoothed by 0.1 eV, has peaks of 2.7 at 0.7 eV, 6.7 at 2.8 eV, 7.6 at 4.0 eV and 7.8 at 6.1 eV.", "With the ions held, the mean permittivity is 9.81 in the static limit, for a long-wave index of 3.13 and a birefringence of 0.628. At 589 nm the mean refractive index is 3.12 (2.72 along b, 3.10 at 20° from a and 3.50 at 32° from c), with a birefringence of 0.789. That photon's energy lies above the direct gap, so the index there is the real part of a complex one, and can change fast with the wavelength. The mean index rises by 0.3273 from 656 to 486 nm, for an Abbe number of 6.5, which doesn't count, since the crystal absorbs at or near those wavelengths.", "Sunlight (AM1.5G) offers 63.1 mA/cm² above the band gap of 0.58 eV, of which a film 500 nm thick on a mirror, with no reflection at its front, absorbs 62.1. With only the radiative loss of a perfect absorber with that gap, the film's efficiency would be 18.0%.", "The shift exceeds the gap that it corrects, so the strength of the absorption near the edge is uncertain. If p, d or f levels of Au form a band edge, spin–orbit coupling mixes them, which can shrink the spread between polarisations.", "The remaining notes are on the crystal's structure and ground state.", "In r²SCAN+rVV10, a gap as narrow as this crystal's is often half the real one, or less."], "on_the_method": {"known_error": "Our tests don't cover a spectrum that fails its checks."}}, "run_times": {"this_property": ["HSE06 single point with band energies, 2 runs (12 atoms, 64 k-points): 51 s (bands at 2 k-points) and 62 s (bands at 5 k-points) on 16 vCPUs (Intel Xeon).", "r²SCAN+rVV10 single point with independent-particle optics (12 atoms, 225 k-points, 164 bands, k·p interpolation between the k-points): 80 s on 16 vCPUs (Intel Xeon).", "r²SCAN+rVV10 single point with independent-particle optics (12 atoms, 225 k-points, 1 k-point for the optics, 36 empty bands): 24 s on 16 vCPUs (Intel Xeon).", "Together these used 58 vCPU-minutes."]}}